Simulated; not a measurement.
{"material": "amorphous Ta₇₀C₃₀", "nominal_atomic_percent": {"C": 30, "Ta": 70}, "how_its_cells_were_made": "The learned potential PET-MAD-S 1.6 cooled 6 melts of about 100 atoms (starting temperature 4500 K) at 120 to 370 K/ps, with its pressure corrected to DFT's, to 45% of their starting temperature, and then to 300 K in a few ps. VASP, in r²SCAN at one k-point, without spin, then relaxed each glass's atoms and volume at 0 K. So fast a quench leaves more disorder than a real glass has, and the composition may really crystallise or unmix.", "cell": "Number 1 of 6. One cell's values scatter about the glass's.", "atoms_in_the_cell": {"C": 30, "Ta": 70}, "structure": {"method": "A learned potential's quench, relaxed in r²SCAN by VASP.", "cubic_cell_side_angstrom": 11.378, "positions_angstrom": {"C": [[6.07, 4.94, 2.46], [5.86, 7.67, 5.48], [4.79, 2.19, 2.07], [10.77, 6.34, 4.86], [7.39, 8.93, 0.13], [7.41, 7.78, 3.16], [1.32, 6.64, 0.15], [5.08, 10.61, 4.81], [0.94, 0.74, 5.72], [2.97, 6.56, 3.6], [7.13, 6.33, 9.57], [3.5, 10.74, 1.24], [4.83, 7.98, 1.45], [5.02, 4.59, 8.13], [7.81, 5.16, 7.4], [3.33, 0.63, 9.64], [7.52, 4.05, 4.63], [1.2, 5.2, 8.86], [4.55, 7.19, 9.2], [1.64, 9.43, 8.81], [8.75, 6.15, 1.16], [9.25, 10.92, 8.4], [9.92, 2.77, 3.01], [9.6, 1.72, 6.92], [3.28, 2.16, 6.95], [5.87, 1.58, 8.08], [10.08, 6.17, 10.15], [1.14, 9.48, 3.05], [6.91, 1.6, 5.57], [10.94, 2.0, 10.78]], "Ta": [[3.09, 5.95, 8.11], [0.48, 8.5, 1.11], [5.27, 11.12, 9.12], [6.37, 8.27, 9.69], [7.93, 8.47, 5.1], [8.93, 5.39, 5.58], [3.06, 8.83, 2.31], [2.57, 2.95, 1.95], [4.16, 4.1, 6.23], [3.29, 7.53, 11.02], [10.31, 8.1, 6.1], [10.77, 5.72, 0.72], [1.55, 0.01, 1.9], [5.93, 3.62, 0.84], [9.48, 7.08, 3.04], [1.9, 5.01, 5.13], [5.67, 9.56, 6.53], [8.1, 9.67, 2.09], [3.68, 8.84, 8.35], [10.96, 9.81, 9.17], [1.63, 1.72, 10.51], [8.86, 2.42, 4.96], [1.98, 0.39, 7.71], [4.31, 0.28, 3.11], [8.13, 10.8, 10.41], [4.19, 2.61, 8.83], [1.01, 7.55, 4.11], [10.51, 11.14, 6.31], [9.01, 6.61, 8.38], [0.1, 5.63, 6.97], [10.49, 9.91, 3.61], [5.26, 5.37, 10.06], [4.94, 0.97, 6.18], [5.55, 8.87, 3.62], [4.33, 5.95, 1.47], [10.47, 1.2, 8.9], [11.29, 2.72, 6.2], [2.51, 2.03, 4.95], [7.75, 0.76, 7.42], [2.05, 10.4, 4.85], [5.42, 9.82, 0.64], [7.19, 11.32, 4.31], [9.32, 8.05, 11.08], [6.71, 0.96, 1.35], [9.13, 0.87, 2.46], [8.2, 5.06, 10.79], [1.73, 5.76, 2.09], [6.02, 2.68, 3.87], [11.31, 2.95, 1.24], [8.93, 2.44, 0.0], [2.35, 10.26, 10.68], [3.75, 7.25, 5.45], [8.17, 9.28, 7.84], [11.01, 4.52, 3.72], [1.38, 8.54, 6.92], [1.7, 3.35, 7.89], [6.09, 6.45, 7.38], [4.04, 4.53, 3.61], [8.37, 4.25, 2.5], [4.15, 1.15, 0.25], [0.6, 7.12, 9.6], [6.63, 3.5, 6.83], [10.63, 11.24, 0.31], [0.12, 1.41, 3.74], [2.22, 4.66, 10.77], [6.45, 5.87, 4.31], [6.85, 7.09, 1.31], [6.9, 2.23, 9.81], [10.95, 4.12, 9.77], [9.01, 3.51, 8.05]]}}, "density": {"method": "The volume that VASP's r²SCAN gave after the learned potential's quench.", "known_error": "Against 31 measured amorphous metals it was 3% high on average, and its root-mean-square error in a change was 9%.", "g_per_cm3": 14.7}, "resistivity": {"method": "Calculated by the Kubo–Greenwood formula, in r²SCAN without spin, by our plane-wave PAW DFT code, at 500 eV on a shifted 3×3×3 mesh. The formula's delta function is broadened to a half-width of 0.1 eV at 1/e of its height. The conductivity is averaged over the axes. The structure is VASP's relaxed one, with no thermal motion, so the temperature enters only by the Fermi function. Spin–orbit coupling, localisation beyond the cell, and a real sample's impurities, voids and surfaces are left out.", "known_error": "It narrowly missed our bar on 93 measured amorphous metals with under 40% of Mn, Fe and Co. It was about 10% low on average, and the root-mean-square error of the logarithm was 26% (32% among films), against 53% for one constant. By a split made afterwards, the 71 that are based on transition metals give 21% against 28%, with 83% of clearly different pairs in the right order, where our bar is 85%. All ten that measure over 300 µΩ cm came out at 0.4 to 0.7 of that. Only one of the 93 held nitrogen, and none was a boride or phosphide of an early transition metal.", "cautions": ["Some of these results are doubtful; see the notes after them."], "at_300_k_microohm_cm": 205.0, "at_other_broadenings_microohm_cm": {"0.05 eV": 210.0, "0.2 eV": 197.0, "0.4 eV": 190.0}, "notes_on_the_results": {"cautions": ["In this cell, the program found no broadening at which the conductivity is level at 300 K.", "The ten checked alloys that were calculated at over 200 µΩ cm came out at 0.5 to 1.4 of their measured values, and mostly too low."]}}, "density_of_states": {"method": "Our sums over the same levels, in r²SCAN without spin, by our plane-wave PAW DFT code, each broadened by exp(−x²/s²) with s = 0.15 eV, and counting both spins.", "known_error": "It wasn't checked against measurements. A measured Sommerfeld coefficient is larger than the bare one, by the electrons' coupling to vibrations and spins.", "at_the_fermi_level_per_ev_and_atom": 0.44}, "run_times": ["r²SCAN ground state and Kubo–Greenwood sums in our DFT code (100 atoms): 212 s on 16 vCPUs (AMD EPYC)."]}